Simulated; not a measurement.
{"title": "On LiF(100), one Li atom takes 1 HCOO in exchange for the surface's halide", "sort": "ligand exchange", "process": "A model of a step in thermal atomic layer etching. Materials and reagents are varied systematically, so this pair needn't be a known or workable etch.", "surface": "LiF(100). The reacting atom is one of the top Li atoms, chosen for its low coordination. It starts with 5 F as neighbours, of which no F is terminal.", "notation": "Each energy is that of its equation's right side less the left, so it's negative where energy is released. What isn't in square brackets is a gas.", "series": [{"series": "On fluorides and fluorinated surfaces, a metal atom takes 1 HCOO in exchange for the surface's halide", "what_changes": "the surface", "here": "LiF(100)"}, {"series": "On LiF(100), one Li atom takes 1 of an anionic ligand in exchange for the surface's halide", "what_changes": "the ligand", "here": "HCOO"}, {"series": "On fluorides and fluorinated surfaces, a metal atom takes as many HCOO as its valence", "what_changes": "the surface", "here": "LiF(100)"}], "method": {"slab": "The slab was cut from the crystal, at r²SCAN+rVV10's lattice, as a stoichiometric and nonpolar one whose ending the learned potential PET-MAD chose. Both its sides were relaxed in r²SCAN+rVV10 before its lowest atoms were held. For this record DFT relaxed all but the 60 held atoms of the slab's 150 (Li₇₅F₇₅), in a periodic cell of 11.58 by 11.58 Å at 118° (1.18 nm²) that is 27.5 Å high.", "dft": "Plane-wave PAW DFT in our DFT code, with a cutoff of 570 eV (around which the plane waves fade out), the Γ point alone, Gaussian smearing of 0.02 eV and a dipole correction. Each gas is one molecule in a box, at the same cutoff. Structures were converged on r²SCAN+rVV10's own forces, to 0.03 eV/Å unless a doubt says otherwise, by our optimiser, in which a learned potential only chooses the next point. Each energy is then a single point with a search for lower electronic states, magnetic ones included. The values in HSE06-D3(BJ), rev-vdW-DF2, RPBE and ωB97M-V are such single points on r²SCAN+rVV10's structures, and not those methods' own minima or saddles. RPBE has no dispersion term, so can put a state that dispersion binds, as it does a large adsorbed molecule, far too high.", "search": "Each changed surface was searched with the potential PET-MAD-S 1.6, learned from r²SCAN without spin, with D3(BJ) added, in 144 to 480 relaxations from random starts, short hot dynamics, ligands placed anew and hops of anions. Only forms in which every ligand is whole and bonded to the reacting atom, and no other metal atom has moved by over 1.6 Å, were counted. Those counts include a deeper search, from new starts and with more moves of anions, for the surface without its Li atom and 1 F. The vacancy was also searched without the limit on moves, which gained 0.1 eV at most. Molecules' shapes and spins were searched with the learned potential OrbMol-v2. DFT relaxed the lowest one or few of each, and its own lowest is given. A lower form may exist.", "crystal": "The bulk crystal is LiF in the space group Fm-3m, relaxed in r²SCAN+rVV10, with a 9×9×9 mesh of k-points."}, "known_errors": ["This sort missed our check against the temperatures at which chlorosilanes and TiCl₄ begin to etch fluoride powders, which tests only an order. Over 17 cases, the energy of an atom's whole removal from one flat face in r²SCAN+rVV10 put 28 of 38 like pairs (74%) in the measured order, where the mark was 75% and chance gives 50%. Those cases rest on seven slabs, and no other ligand or sort of surface was tested.", "A search with twice the effort and another seed led DFT to a form of one of the changed surfaces over 0.1 eV lower in 11 of 46 repeated cases (by up to 1.33 eV). Those repeats were made without any deeper search. On halides, slabs with 1.5 to 2.1 times the atoms changed 12 cases' energies by 0.076 eV on average (2.1% of their mean size), and by at most 0.22. VASP, on the same structures and where it found the same total moments, changed 26 cases' energies by 0.035 eV on average (1.3% of their mean size), and by at most 0.18. A finer k-mesh changed 24 cases' energies by 0.007 eV on average (0.2% of their mean size), and by at most 0.08.", "With two or more ligands on the atom, one search alone can miss a far lower form. ", "Molecules and crystals passed our check of the changes between like cases, against measured or tabulated enthalpies, which include the vibrations that these energies lack. r²SCAN+rVV10's mean errors, with their shares of the enthalpies' mean size, were 0.17 eV (5%) for 19 sublimations of halides, 0.10 eV (9%) for 13 gaseous dimers and adducts, 0.31 eV (33%) for 9 gas reactions that each exchange two to four F for Cl (half of it from InF₃ alone) and 0.33 eV (35%) for 4 reactions that form gaseous acetylacetonates. In the first two groups its values mostly lie above the enthalpies. On r²SCAN+rVV10's structures the four shares were 4, 8, 50 and 52% in HSE06-D3(BJ); 11, 10, 39 and 46% in rev-vdW-DF2; 43, 42, 41 and 53% in RPBE; 4, 5, 35 and 24% in ωB97M-V.", "Energies are electronic ones, extrapolated to no smearing, with no zero-point, thermal or entropy terms and no spin–orbit coupling. They hold for this slab and coverage, and the slab's size wasn't varied for this case.", "These are differences between minima. No barrier was calculated, nor any decomposition of the ligands, and each gas is the one written molecule, though some would condense or form larger ones."], "values": [{"quantity": "energy to take up the last ligand from its acid", "definition": "[the starting surface] + HCOOH → [the surface with 1 HCOO on its Li atom and 1 F fewer] + HF", "eV": {"r²SCAN+rVV10": 0.59, "HSE06-D3(BJ)": 0.49, "rev-vdW-DF2": 0.63, "RPBE": 0.85, "ωB97M-V": 0.58}, "agreement": "The 4 methods with dispersion agree on the sign, and span 0.14 eV, or 24% of r²SCAN+rVV10's value. RPBE, without dispersion, has the same sign as r²SCAN+rVV10."}, {"quantity": "energy for the atom to leave with its ligands", "definition": "[the surface with 1 HCOO on its Li atom and 1 F fewer] → [the surface without its Li atom and 1 F] + Li(HCOO)", "eV": {"r²SCAN+rVV10": 3.15, "HSE06-D3(BJ)": 3.27, "rev-vdW-DF2": 2.8, "RPBE": 2.05, "ωB97M-V": 3.07}, "agreement": "The 4 methods with dispersion agree on the sign, and span 0.47 eV, or 15% of r²SCAN+rVV10's value. RPBE, without dispersion, has the same sign as r²SCAN+rVV10."}, {"quantity": "energy for the atom to leave as its plain halide", "definition": "[the starting surface] → [the surface without its Li atom and 1 F] + LiF", "eV": {"r²SCAN+rVV10": 4.18, "HSE06-D3(BJ)": 4.22, "rev-vdW-DF2": 3.79, "RPBE": 3.25, "ωB97M-V": 4.07}, "agreement": "The 4 methods with dispersion agree on the sign, and span 0.43 eV, or 10% of r²SCAN+rVV10's value. RPBE, without dispersion, has the same sign as r²SCAN+rVV10."}, {"quantity": "energy of the whole removal from this site", "definition": "[the starting surface] + HCOOH → [the surface without its Li atom and 1 F] + Li(HCOO) + HF", "eV": {"r²SCAN+rVV10": 3.74, "HSE06-D3(BJ)": 3.77, "rev-vdW-DF2": 3.43, "RPBE": 2.89, "ωB97M-V": 3.65}, "agreement": "The 4 methods with dispersion agree on the sign, and span 0.34 eV, or 9% of r²SCAN+rVV10's value. RPBE, without dispersion, has the same sign as r²SCAN+rVV10."}, {"quantity": "energy of the whole removal from the bulk crystal", "definition": "[one Li atom's share of the bulk crystal] + HCOOH → Li(HCOO) + HF", "eV": {"r²SCAN+rVV10": 2.58, "HSE06-D3(BJ)": 2.67, "rev-vdW-DF2": 2.37, "RPBE": 1.98, "ωB97M-V": 2.51}, "agreement": "The 4 methods with dispersion agree on the sign, and span 0.30 eV, or 12% of r²SCAN+rVV10's value. RPBE, without dispersion, has the same sign as r²SCAN+rVV10."}], "states": {"about": "All of these are r²SCAN+rVV10's, unless a key names another method. An atom's number is its place in the cell, and a bonded neighbour is any atom within about 1.3 times the sum of the covalent radii. A slab's gap and edges are those of the whole thin slab at its k-points, surface states and underside included, so they aren't the material's own. Where a molecule has no bound empty level, its LUMO is a state of its box. The dipole is the whole cell's, and is positive where its positive end is on top. Numbers differ from state to state. Positions are those of the reacting atom, its ligands and their bonded neighbours, or of the atoms around a vacancy, with the vacuum along +z.", "each": [{"state": "the starting surface", "formula": "Li₇₅F₇₅", "bonded_neighbours_Å": {"Li52": "F110 1.95, F129 1.99, F124 1.99, F122 1.99, F123 1.99"}, "bonds_that_tie_it_to_the_surface_Å": {"Li52": [1.95, 1.99, 1.99, 1.99, 1.99]}, "bader_charges_e": {"Li52": 0.92}, "gap_eV": {"r²SCAN+rVV10": 7.77, "HSE06-D3(BJ)": 8.75}, "band_edges_from_the_vacuum_eV": {"r²SCAN+rVV10": {"highest_filled": -8.18, "lowest_empty": -0.41}, "HSE06-D3(BJ)": {"highest_filled": -9.27, "lowest_empty": -0.53}}, "dipole_e_Å": -0.02, "positions_Å": "Li52 5.80 5.79 13.93; F110 5.79 5.79 11.98; F122 6.81 7.50 13.99; F123 4.77 4.09 13.99; F124 7.50 4.77 13.99; F129 4.09 6.81 13.99"}, {"state": "the surface with 1 HCOO on its Li atom and 1 F fewer", "formula": "Li₇₅CHO₂F₇₄", "other_starts_relaxed_by_dft_lie_higher_by_eV": [0.0], "bonded_neighbours_Å": {"Li52": "F122 1.91, F121 1.93, F128 1.99, F123 2.01, O152 2.15"}, "bonds_that_tie_it_to_the_surface_Å": {"Li52": [1.91, 1.93, 1.99, 2.01]}, "ligands'_bonds_to_metal_atoms_Å": ["HCOO: O150–Li58 2.03, C151–Li58 2.42, O152–Li52 2.15, O152–Li58 2.27, O152–Li74 2.01, O152–Li75 2.15"], "rise_from_its_starting_place_Å": -0.01, "bader_charges_e": {"Li52": 0.91, "O150": -1.26, "O152": -1.38, "sum over the ligands": -0.91}, "gap_eV": {"r²SCAN+rVV10": 5.94, "HSE06-D3(BJ)": 6.9}, "band_edges_from_the_vacuum_eV": {"r²SCAN+rVV10": {"highest_filled": -6.88, "lowest_empty": -0.94}, "HSE06-D3(BJ)": {"highest_filled": -7.8, "lowest_empty": -0.91}}, "dipole_e_Å": -0.27, "positions_Å": "Li52 5.74 5.71 13.93; Li58 4.98 8.60 14.16; Li74 8.59 6.43 13.96; Li75 7.88 9.28 13.92; F121 5.81 5.81 12.00; F122 4.76 4.07 13.98; F123 7.50 4.73 13.98; F128 4.07 6.78 13.96; O150 5.60 8.23 16.06; C151 6.59 7.63 15.68; O152 6.91 7.44 14.44; H153 7.30 7.20 16.43"}, {"state": "HCOOH", "formula": "CH₂O₂", "bonded_neighbours_Å": {"H1": "O2 0.97"}, "bader_charges_e": {"H1": 0.59, "O4": -1.21}}, {"state": "HF", "formula": "HF", "bonded_neighbours_Å": {"H1": "F2 0.92"}, "bader_charges_e": {"H1": 0.72, "F2": -0.72}}, {"state": "the surface without its Li atom and 1 F", "formula": "Li₇₄F₇₄", "other_starts_relaxed_by_dft_lie_higher_by_eV": [0.29, 0.37], "bonded_neighbours_Å": {"F109": "Li59 1.89, Li22 1.92, Li50 1.93, Li53 1.93, Li51 1.97", "F123": "Li46 1.85, Li73 1.90, Li52 1.90, Li51 1.93", "F121": "Li57 1.85, Li74 1.89, Li73 1.93, Li50 1.95", "F122": "Li61 1.85, Li55 1.89, Li52 1.93, Li53 1.96", "Li59": "F92 1.85, F109 1.89, F112 1.97, F111 1.97, F113 2.01", "Li57": "F130 1.83, F121 1.85, F111 1.93, F126 1.95", "Li61": "F129 1.83, F122 1.85, F112 1.93, F127 1.94", "Li60": "F132 1.81, F127 1.90, F126 1.90, F113 1.91"}, "gap_eV": {"r²SCAN+rVV10": 7.39, "HSE06-D3(BJ)": 8.46}, "dipole_e_Å": -0.04, "positions_Å": "Li57 5.30 8.70 13.92; Li59 4.14 6.78 11.80; Li60 2.19 7.95 13.91; Li61 3.00 4.86 13.92; F109 5.76 5.81 11.91; F121 6.83 7.66 14.01; F122 4.63 3.99 14.01; F123 7.63 4.69 14.00"}, {"state": "Li(HCOO)", "formula": "LiCHO₂", "bonded_neighbours_Å": {"Li1": "O4 1.86, O2 1.86, C3 2.09"}, "bader_charges_e": {"Li1": 0.93, "O2": -1.33, "O4": -1.33}, "homo_lumo_gap_eV": {"r²SCAN+rVV10": 5.83, "HSE06-D3(BJ)": 6.4}, "positions_Å": "Li1 8.95 7.94 9.28; O2 7.81 9.05 8.32; C3 7.70 8.02 7.60; O4 8.31 6.94 7.85; H5 7.04 8.06 6.72"}, {"state": "LiF", "formula": "LiF", "bonded_neighbours_Å": {"Li1": "F2 1.57"}, "bader_charges_e": {"Li1": 0.93, "F2": -0.93}}]}, "run_times": ["r²SCAN+rVV10 relaxation in our DFT code, with the learned potential PET-MAD choosing the steps, 9 runs (148 to 153 atoms): 31 to 145 s each on 16 vCPUs (AMD EPYC, Intel Xeon).", "r²SCAN+rVV10 single point in our DFT code, with a search for lower electronic states, 9 runs (148 to 153 atoms): 37 to 139 s each on 16 vCPUs (AMD EPYC, Intel Xeon 6975P-C).", "search for low forms with the learned potential PET-MAD and D3(BJ), 5 runs (148 to 153 atoms): 1,941 to 4,570 s each on 16 vCPUs (AMD EPYC).", "search for low forms with the learned potential PET-MAD and D3(BJ) (150 atoms): 2,398 s on 32 vCPUs (AMD EPYC).", "rev-vdW-DF2 single point in our DFT code, with a search for lower electronic states, 4 runs (148 to 153 atoms): 28 to 44 s each on 16 vCPUs (AMD EPYC).", "RPBE single point in our DFT code, with a search for lower electronic states, 4 runs (148 to 153 atoms): 17 to 55 s each on 16 vCPUs (AMD EPYC, Intel Xeon).", "HSE06-D3(BJ) single point in our DFT code, with a search for lower electronic states, 3 runs (148 to 150 atoms): 11 to 21 s each on one H200.", "ωB97M-V single point in our DFT code, with a search for lower electronic states, 3 runs (148 to 150 atoms): 18 to 25 s each on one H200.", "HSE06-D3(BJ) single point in our DFT code, with a search for lower electronic states (153 atoms): 452 s on 16 vCPUs (Intel Xeon Platinum 8259CL).", "ωB97M-V single point in our DFT code, with a search for lower electronic states (153 atoms): 1,611 s on 16 vCPUs (Intel Xeon).", "search for a molecule's low forms with the learned potential OrbMol-v2, 4 runs (2 to 5 atoms): 11 to 16 s each on 8 vCPUs (AMD EPYC).", "r²SCAN+rVV10 relaxation of a molecule in our DFT code, with the learned potential OrbMol-v2 choosing the steps, 4 runs (2 to 5 atoms): 12 to 20 s each on 16 vCPUs (AMD EPYC).", "r²SCAN+rVV10 single point of a molecule in our DFT code, with a search for lower electronic states, 4 runs (2 to 5 atoms): 32 to 139 s each on 8 vCPUs (AMD EPYC, Intel Xeon).", "rev-vdW-DF2 single point of a molecule in our DFT code, with a search for lower electronic states, 4 runs (2 to 5 atoms): 18 to 36 s each on 8 vCPUs (AMD EPYC).", "RPBE single point of a molecule in our DFT code, with a search for lower electronic states, 4 runs (2 to 5 atoms): 9 to 34 s each on 8 vCPUs (AMD EPYC, Intel Xeon).", "HSE06-D3(BJ) single point of a molecule in our DFT code, with a search for lower electronic states, 4 runs (2 to 5 atoms): 18 to 45 s each on 8 vCPUs (AMD EPYC).", "ωB97M-V single point of a molecule in our DFT code, with a search for lower electronic states, 3 runs (2 to 5 atoms): 49 to 72 s each on 8 vCPUs (AMD EPYC).", "a run of our DFT code that needed more memory (5 atoms): 143 s on 8 vCPUs (Intel Xeon).", "ωB97M-V single point of a molecule in our DFT code, with a search for lower electronic states (5 atoms): 16 s on one H100.", "r²SCAN+rVV10 single point of the bulk crystal in our DFT code, with a search for lower electronic states (2 atoms): 3 s on 16 vCPUs (AMD EPYC).", "rev-vdW-DF2 single point of the bulk crystal in our DFT code, with a search for lower electronic states (2 atoms): 4 s on 16 vCPUs (AMD EPYC).", "RPBE single point of the bulk crystal in our DFT code, with a search for lower electronic states (2 atoms): 3 s on 16 vCPUs (AMD EPYC).", "HSE06-D3(BJ) single point of the bulk crystal in our DFT code, with a search for lower electronic states (2 atoms): 16 s on 16 vCPUs (AMD EPYC).", "ωB97M-V single point of the bulk crystal in our DFT code, with a search for lower electronic states (2 atoms): 17 s on one H200."]}